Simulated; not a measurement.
{"formula": "ScNb2O6", "space_group": "P2_1/c", "property": "Bader charges", "method": {"name": "r²SCAN, with Bader's analysis of the density", "program": "our DFT code", "known_error": "In our tests on over 100 crystals, our DFT code's and VASP's mean charges of an element differed by 0.01 e in the median, and by about 0.3 e at most, in perchlorates, where our DFT code's match a calculation with all the electrons."}, "notes": ["A Bader charge is not an oxidation state: in a salt it's usually smaller, and in an alloy it also counts how the atoms share the space.", "Our own script averages the atoms' charges, and gives any maximum of the density on a bond between two like atoms of a non-metal or metalloid to those atoms.", "Electrons between the atoms, as in an electride, count as an atom's unless the density has a maximum there.", "The remaining notes are on the crystal's structure and ground state.", "Without a U, r²SCAN can turn an insulating oxide or halide with moments into a metal.", "r²SCAN can give a metal moments that are too large, or that the real one lacks, and can choose the wrong order."], "caution": "The crystal's structure or ground state is in some doubt; see the notes after the results.", "structure": {"cell": {"a": 7.879, "b": 4.77, "c": 5.702, "beta": 94.07}, "sites": [["Sc", "2a", 0, 0, 0], ["Nb", "4e", 0.3274, 0.0048, 0.3433], ["O", "4e", 0.1099, 0.1883, 0.3058], ["O", "4e", 0.244, 0.7057, 0.5552], ["O", "4e", 0.4377, 0.1971, 0.639]], "relaxed_in": "r²SCAN", "starting_structure": "a calculated one from the Open Quantum Materials Database"}, "values": {"mean_charges_e": {"Sc": 2.13, "Nb": 2.73, "O": -1.26}, "mean_basin_volumes_Å3": {"Sc": 8.5, "Nb": 9.6, "O": 13.2}}, "ground_state": {"method": "r²SCAN", "program": "our DFT code", "energy_above_hull_meV_per_atom": 46, "magnetic_order": "ferromagnetic", "kind_of_order_is_decided_in_this_method": false}, "notes_on_the_results": {"notes": ["The remaining notes are on the crystal's structure and ground state.", "The magnetic order is undecided, since the lowest states are too close to rank with confidence."]}, "run_times": {"this_property": ["Our DFT code, r²SCAN single point with Bader charges (18 atoms, 448 k-points, spin-polarised): 55 s on 16 vCPUs (AMD EPYC)."]}}